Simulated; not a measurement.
{"formula": "NaH2As3O9", "space_group": "P-1", "property": "band gap under pressure", "method": {"name": "r²SCAN, from cells of slightly less and more volume with the shape and atoms relaxed, at 0 K", "program": "dft", "known_error": "In our tests of r²SCAN on nine mostly stiff crystals without moments, the gap's dE/d ln V was on average 1.0 eV from the measured one and its dE/dP 7 meV per GPa, though a soft crystal's error per GPa can be many times that."}, "notes": ["The remaining notes are on the crystal's structure and ground state.", "The gap in r²SCAN is typically 20 to 30% too narrow, by our tests."], "structure": {"cell": {"a": 7.203, "b": 7.581, "c": 7.862, "alpha": 110.04, "beta": 107.28, "gamma": 106.3}, "sites": [["Na", "2i", 0.1826, 0.1796, 0.4578], ["H", "2i", 0.1315, 0.8073, 0.8867], ["H", "2i", 0.3748, 0.6368, 0.5765], ["As", "2i", 0.134, 0.6545, 0.333], ["As", "2i", 0.3115, 0.1624, 0.0477], ["As", "2i", 0.3462, 0.5648, 0.0235], ["O", "2i", 0.1029, 0.5567, 0.8543], ["O", "2i", 0.1053, 0.859, 0.4528], ["O", "2i", 0.1058, 0.9234, 0.8722], ["O", "2i", 0.184, 0.3145, 0.0023], ["O", "2i", 0.2219, 0.5352, 0.4688], ["O", "2i", 0.317, 0.7177, 0.2392], ["O", "2i", 0.3945, 0.1985, 0.2799], ["O", "2i", 0.4078, 0.4311, 0.8186], ["O", "2i", 0.4916, 0.8159, 0.0364]], "relaxed_in": "r²SCAN", "starting_structure": "a measured one from the Crystallography Open Database"}, "values": {"gap_slope_with_pressure_meV_per_GPa": 47.0, "gap_slope_with_log_volume_eV": -1.88, "least_direct_gap_slope_with_log_volume_eV": -1.89, "hydrostatic_bulk_modulus_GPa": 40.0}, "ground_state": {"method": "r²SCAN", "program": "dft", "energy_above_hull_meV_per_atom": 0, "band_gap_eV": 3.8, "magnetic_order": "none"}, "notes_on_the_results": {"notes": ["With 2% less and more volume (steps of 0.02 in ln V), and the shape and atoms relaxed, the pressure changes by +0.86 and −0.74 GPa, which is a bulk modulus of 40.0 GPa. Each 1% of volume changes a by 0.14%, b by 0.33% and c by 0.38%, and the angles too.", "The r²SCAN gap changes by +40 meV when squeezed and by −35 meV when stretched, so dE/d ln V is −1.88 eV and dE/dP is 47.0 meV per GPa.", "The least direct gap changes by +40 meV when squeezed and by −36 meV when stretched, so its dE/d ln V is −1.89 eV and its dE/dP is 47.2 meV per GPa."]}, "run_times": {"this_property": ["r²SCAN relaxation in a fixed cell, 11 runs (30 atoms, 5×5×5 k-mesh): from 30 s (2 steps) to 81 s (9 steps) on 16 vCPUs (AMD EPYC), summing to 11 min.", "r²SCAN single point with band energies, 3 runs (30 atoms, 36 k-points, bands at 37 k-points): 11 to 14 s each on 16 vCPUs (AMD EPYC), summing to 36 s.", "Together these used 3.0 vCPU-hours."]}}